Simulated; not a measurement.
{"formula": "Ba3NbO6", "space_group": "P1", "property": "surface energy and band edges", "of": {"face": "(0 1 0)", "terminations": ["half a plane of O, with Ba at 1.28 Å beneath it as cut", "half a plane of O, with BaO at 0.09 Å beneath it as cut"]}, "method": {"name": "r²SCAN on a slab", "program": "dft"}, "notes": ["Those differ slightly, which adds to the error of any difference between the runs, and can by itself fail a check.", "The cut leaves half of one plane on each side, and a face that ends in a whole plane can have very different values.", "The cut breaks 17.4 Ba–O (2.57 to 3.07 Å) and 1.5 Nb–O (2.06 Å) bonds per nm², besides 2.9 Ba–O (3.42 Å) contacts, for the two new faces together.", "The slab's two sides differ, so its energy and stress are their means, and any pair of numbers is in the order of the terminations.", "The slab is bare and stoichiometric. A learned potential (PET-OMat) chose its cut.", "The remaining notes are on the crystal's structure and ground state.", "Where the moments lie on non-metals, the gap in r²SCAN can be far narrower than a hybrid functional's.", "r²SCAN can choose the wrong magnetic order, or give one to a crystal that really has none."], "caution": "Some of these results are doubtful; see the notes after them.", "values": {"mean_surface_energy_J_per_m2": null, "ionisation_energy_eV": null, "electron_affinity_eV": null}, "structure": {"cell": {"a": 6.105, "b": 6.125, "c": 6.422, "alpha": 61.35, "beta": 61.5, "gamma": 61.22}, "sites": [["Ba", "1a", 0, 0, 0], ["Ba", "1a", 0.2155, 0.2688, 0.2811], ["Ba", "1a", 0.4578, 0.5027, 0.5597], ["Nb", "1a", 0.7297, 0.7628, 0.754], ["O", "1a", 0.4335, 0.9141, 0.6162], ["O", "1a", 0.4518, 0.6162, 0.1041], ["O", "1a", 0.5121, 0.0171, 0.9593], ["O", "1a", 0.8624, 0.4571, 0.6536], ["O", "1a", 0.9048, -0.0029, 0.4729], ["O", "1a", 0.9976, 0.594, 0.9234]], "relaxed_in": "r²SCAN", "starting_structure": "a calculated one from the Alexandria database", "slab": {"atoms": 80, "thickness_A": 20.3, "surface_cell": {"a": 6.41, "b": 10.77, "gamma": 86.7}}}, "ground_state": {"method": "r²SCAN", "program": "dft", "energy_above_hull_meV_per_atom": 93, "magnetic_order": "ferromagnetic", "kind_of_order_is_decided_in_this_method": false}, "notes_on_the_results": {"notes": ["As cut, the slab has an electric field inside, from a polar cut or from charge that passes between its sides, and it wasn't relaxed. Another termination of this face needn't have one. Such a field tilts a slab's levels, and makes its energy depend on its thickness. So its figures are unreliable, and none is given as a value.", "The remaining notes are on the crystal's structure and ground state.", "The magnetic order is undecided, since the lowest states are too close to rank with confidence.", "The gap depends on the order: in r²SCAN and on the same k-points, another state, with opposed spins and no net moment, has a gap that is 0.05 eV wider."], "on_the_method": {"known_error": "None applies, since it gives no value."}}, "run_times": {"this_property": ["The learned potential PET-OMat, first guess at the structure, which DFT may not use (10 atoms): 11 s on 4 vCPUs (AMD EPYC).", "The learned potential PET-OMat, screening and relaxations of candidate slabs, 6 runs (at most 96 atoms): from 81 s (1 face) to 4.4 min (12 faces) on 16 vCPUs, summing to 13 min.", "r²SCAN single point, 35 runs (spin-polarised): from 9 s (20 atoms, 40 k-points) to 19 min (80 atoms, 54 k-points, cell with vacuum) on 16 vCPUs, summing to 2.4 h.", "r²SCAN single point, 3 runs (spin-polarised, cell with vacuum): from 13 min (100 atoms, 45 k-points) to 19 min (120 atoms, 35 k-points) on 32 vCPUs (AMD EPYC), summing to 47 min.", "r²SCAN single point, 3 runs (10 atoms, 80 k-points, spin-polarised): 24 to 27 s each on 4 vCPUs (AMD EPYC), summing to 75 s.", "r²SCAN relaxation in a fixed cell, 7 runs (spin-polarised, cell with vacuum): from 65 s (40 atoms, 6 k-points, 8 steps) to 21 min (100 atoms, 8 k-points, 25 steps) on 16 vCPUs (AMD EPYC), summing to 59 min.", "r²SCAN single point, 2 runs (spin-polarised): 4 s (20 atoms, 120 k-points) and 6 s (10 atoms, 1,323 k-points) on one H100 GPU.", "r²SCAN single point with band energies, 3 runs (spin-polarised, cell with vacuum): from 10 min (120 atoms, 12 k-points, bands at 17 k-points) to 12 min (60 atoms, 63 k-points, bands at 20 k-points) on 16 vCPUs (AMD EPYC), summing to 34 min.", "r²SCAN single point with band energies (10 atoms, 48 k-points, bands at 1 k-point, spin-polarised): 22 s on 4 vCPUs (AMD EPYC).", "HSE06 single point with band energies (10 atoms, 48 k-points, bands at 7 k-points, spin-polarised): 3.0 min on 16 vCPUs (AMD EPYC).", "HSE06 single point (40 atoms, 12 k-points, spin-polarised, cell with vacuum): 5.9 min on 16 vCPUs (AMD EPYC).", "r²SCAN single point, 2 runs (40 atoms, spin-polarised, cell with vacuum): 2.9 min (16 k-points) and 14 min (81 k-points) on 16 vCPUs (AMD EPYC).", "Together these used 99 vCPU-hours and 10 s of an H100.", "These runs were for 10 cuts of its faces together."]}}